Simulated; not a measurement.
{"formula": "SrTe2F11", "space_group": "Ibam", "property": "relaxed structure and formation energy", "method": {"name": "r²SCAN", "program": "our DFT code", "known_error": "On oxides and halides in our tests, it missed measured formation enthalpies by 0.07 eV per atom and volumes by 1% on average. Its competing phases and elements may have used any of our builds. Put on one zero, their energies agreed within 0.13 meV per atom in nine of ten, but about one magnetic run in fifty ended in another state."}, "notes": ["The values with spin–orbit coupling rest on a further run, with no atom moved and the spins started along c. All the others leave it out. In our tests on six compounds, our DFT code and VASP differed by 0.01 eV per atom on average in the coupling's effect on the formation energy.", "The hull is built from a list of measured and predicted phases of these elements, in the same method. Most of those were relaxed by a learned potential and then loosely by DFT, which in a few left the potential's cell as it was.", "A label such as F1 counts that element's sites, in the structure's order.", "The formation energy is relative to fcc Sr (ferromagnetic in r²SCAN, unlike the real metal; the moments lower that metal by about 8 meV per Sr atom), trigonal Te and F₂ molecules.", "Our list of phases has no other structure of this formula, so none was compared.", "Its gap is called direct or indirect in the zone of the magnetic cell, which is twice as large as the crystal's primitive cell and folds its bands.", "r²SCAN can choose the wrong magnetic order, or give one to a crystal that really has none."], "caution": "Some of these results are doubtful; see the notes after them.", "values": {"formation_energy_eV_per_atom": -2.579, "energy_above_hull_meV_per_atom": 92, "cohesive_energy_eV_per_atom": 3.72, "band_gap_eV": 0.61, "gap_is_direct": true, "least_direct_gap_eV": 0.61, "density_g_per_cm3": 3.78, "volume_Å3_per_atom": 17.31, "magnetic_order": "antiferromagnetic", "kind_of_order_is_decided_in_this_method": true, "net_moment_μB_per_formula_unit": 0.0, "formation_energy_with_spin_orbit_eV_per_atom": -2.568, "band_gap_with_spin_orbit_eV": 0.61, "dimensions_of_bonding": 3, "is_polar": false, "nearest_neighbours_Å": {"Te–F": 1.87, "Sr–F": 2.49}, "neighbours": {"Sr": "8 F (4 at 2.49 and 4 at 2.53 Å) [SrF₈ square antiprism]", "Te": "6 F (5 at 1.87 to 2.00 and 1 at 2.28 Å)", "F1": "2 Te at 2.28 Å (180° apart)", "F2": "1 Te at 1.87 Å", "F3": "1 Te at 2.00 Å and 1 Sr at 2.49 Å", "F4": "1 Te at 1.97 Å and 1 Sr at 2.53 Å"}, "lowest_mixture_of_other_formulas": [{"formula": "SrTe2F10", "space_group": "C2/c", "share_of_atoms": 0.696, "formation_energy_eV_per_atom": -2.724, "structure_is_by_analogy": true}, {"formula": "TeF6", "space_group": "Pnma", "share_of_atoms": 0.25, "formation_energy_eV_per_atom": -2.186, "structure_is_from": "the Materials Project"}, {"formula": "SrF2", "space_group": "Fm-3m", "share_of_atoms": 0.054, "formation_energy_eV_per_atom": -4.24, "structure_is_from": "the Materials Project"}], "energy_above_that_mixture_meV_per_atom": 92}, "structure": {"cell": {"a": 8.895, "b": 10.086, "c": 10.804}, "sites": [["Sr", "4a", 0, 0, 0.25], ["Te", "8j", 0.1592, 0.3229, 0], ["F", "4d", 0.5, 0, 0], ["F", "8j", 0.1704, 0.7137, 0], ["F", "16k", 0.0944, 0.1955, 0.1319], ["F", "16k", 0.2239, 0.0789, 0.3749]], "relaxed_in": "r²SCAN", "before_relaxation": {"source": "a calculated one from the Alexandria database", "space_group": "Ibam", "cell": {"a": 9.474, "b": 9.759, "c": 10.938}, "sites": [["Sr", "4a", 0, 0, 0.25], ["Te", "8j", 0.1653, 0.3307, 0], ["F", "4d", 0.5, 0, 0], ["F", "8j", 0.1881, 0.6984, 0], ["F", "16k", 0.0797, 0.2091, 0.1295], ["F", "16k", 0.2158, 0.0767, 0.372]]}}, "notes_on_the_results": {"notes": ["DFT reaches this structure both by itself and after a learned potential has taken the relaxation's first steps. No distortion of lower symmetry was looked for, except any that an order of spins or orbitals brings, so the crystal may be unstable against one.", "Through its 8 F, Sr shares corners with 8 Te. Through its 6 F, Te shares corners with 4 Sr and 1 Te (Te–F–Te 180°).", "Where a spin is spread over several atoms, as here, the gap in r²SCAN was typically about half of HSE06's in our tests.", "By the formula's charges, its Te has a partly filled s shell, so in the real crystal those ions may split into two valences, and have no moments. In our tests the lowest forms of BaBiO₃, SrBiO₃ and BiO₂ had two Bi sites and no moments."]}, "run_times": {"relaxation_and_ground_state": ["The learned potential PET-MAD, first guess at the structure, which DFT may not use (28 atoms): 22 s on 4 vCPUs (AMD EPYC).", "Our DFT code, r²SCAN single point, 3 runs (28 atoms): from 16 s (45 k-points, light settings) to 27 s (3×3×3 k-mesh, spin-polarised) on 4 vCPUs (AMD EPYC), summing to 68 s.", "Our DFT code, r²SCAN single point, 11 runs (spin-polarised): from 10 s (28 atoms, 45 k-points, light settings) to 37 s (56 atoms, 48 k-points) on 16 vCPUs (AMD EPYC), summing to 3.7 min.", "Our DFT code, r²SCAN relaxation, 3 runs (28 atoms, spin-polarised): from 10 s (3×3×3 k-mesh, 2 steps) to 21 s (3×3×3 k-mesh, 7 steps) on 16 vCPUs (AMD EPYC), summing to 52 s.", "Our DFT code, r²SCAN single point with band energies, 3 runs (56 atoms, spin-polarised): from 39 s (3×3×3 k-mesh, bands at 13 k-points) to 1.7 min (48 k-points, bands at 43 k-points) on 16 vCPUs (AMD EPYC), summing to 4.0 min.", "Our DFT code, r²SCAN+SOC single point with band energies (56 atoms, 3×3×3 k-mesh, bands at 13 k-points): 2.9 min on 16 vCPUs (AMD EPYC).", "Together these used 3.1 vCPU-hours."]}}